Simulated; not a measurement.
{"formula": "TaRhP", "space_group": "P-62m", "property": "relaxed structure and formation energy", "method": {"name": "r²SCAN", "program": "dft", "known_error": "On compounds other than oxides and halides in our tests, it missed measured formation enthalpies by 0.06 eV per atom and volumes by 1.6% on average. Its competing phases and elements may have used any of our builds. Put on one zero, their energies agreed within 0.13 meV per atom in nine of ten, but about one magnetic run in fifty ended in another state."}, "notes": ["A learned potential took the relaxation's first steps, and DFT finished it. No distortion of lower symmetry was looked for, except any that an order of spins or orbitals brings, so the crystal may be unstable against one.", "The values with spin–orbit coupling rest on a further run, with no atom moved. All the others leave it out.", "The hull is built from a list of measured and predicted phases of these elements, in the same method. Most of those were relaxed by a learned potential and then loosely by DFT, which in a few left the potential's cell as it was.", "In our tests the cohesive energies of 22 transition metals missed by 0.4 eV per atom on average, and a compound carries its elements' errors in proportion.", "The states at the Fermi level are averaged over about 0.1 eV.", "A label such as P1 counts that element's sites, in the structure's order.", "The formation energy is relative to bcc Ta, fcc Rh and black P (measured enthalpies usually start from red P or else from white P, which lies higher)."], "values": {"formation_energy_eV_per_atom": -0.844, "energy_above_hull_meV_per_atom": 46, "cohesive_energy_eV_per_atom": 6.44, "band_gap_eV": 0.0, "states_at_fermi_level_per_eV_per_atom": 0.38, "unenhanced_sommerfeld_coefficient_mJ_per_K2_per_mol_of_atoms": 0.89, "density_g_per_cm3": 12.27, "volume_Å3_per_atom": 14.2, "magnetic_order": "none", "formation_energy_with_spin_orbit_eV_per_atom": -0.838, "band_gap_with_spin_orbit_eV": 0.0, "states_at_fermi_level_with_spin_orbit_per_eV_per_atom": 0.36, "dimensions_of_bonding": 3, "is_polar": false, "nearest_neighbours_Å": {"Rh–P": 2.31, "Ta–P": 2.51}, "neighbours": {"Ta": "5 P (1 at 2.51 and 4 at 2.69 Å), 6 Rh (2 at 2.79 and 4 at 2.91 Å) and 4 Ta at 3.30 Å", "Rh": "4 P (2 at 2.31 and 2 at 2.53 Å), 6 Ta (2 at 2.79 and 4 at 2.91 Å) and 2 Rh at 2.91 Å [RhP₄ tetrahedron, angles 97 to 114°]", "P1": "3 Ta at 2.51 Å and 6 Rh at 2.53 Å [PTa₃Rh₆ tricapped trigonal prism]", "P2": "3 Rh at 2.31 Å and 6 Ta at 2.69 Å [PRh₃Ta₆ tricapped trigonal prism]"}, "lowest_mixture_of_other_formulas": [{"formula": "TaP", "space_group": "I4_1md", "share_of_atoms": 0.533, "formation_energy_eV_per_atom": -1.028, "structure_is_from": "the Materials Project"}, {"formula": "TaRh3", "space_group": "Pm-3m", "share_of_atoms": 0.267, "formation_energy_eV_per_atom": -0.649, "structure_is_from": "the Materials Project"}, {"formula": "Rh2P", "space_group": "Fm-3m", "share_of_atoms": 0.2, "formation_energy_eV_per_atom": -0.844, "structure_is_from": "the Materials Project"}], "energy_above_that_mixture_meV_per_atom": 46}, "measured": ["Measured on PRhTa (C37 (Co2Si type), Pnma): band gap 0 eV (a metal, no gap)."], "structure": {"cell": {"a": 6.239, "c": 3.791}, "sites": [["Ta", "3f", 0.4018, 0, 0], ["Rh", "3g", 0.7307, 0, 0.5], ["P", "1a", 0, 0, 0], ["P", "2d", "1/3", "2/3", 0.5]], "relaxed_in": "r²SCAN", "before_relaxation": {"source": "a calculated one from the Open Quantum Materials Database", "space_group": "P-62m", "cell": {"a": 6.284, "c": 3.81}, "sites": [["Ta", "3f", 0.4025, 0, 0], ["Rh", "3g", 0.7315, 0, 0.5], ["P", "1a", 0, 0, 0], ["P", "2d", "1/3", "2/3", 0.5]]}}, "notes_on_the_results": {"notes": ["Through its 5 P, Ta shares edges with 6 Ta and 6 Rh, and corners with 10 Ta (Ta–P–Ta 120 to 139°) and 6 Rh. Through its 4 P, Rh shares edges with 6 Ta and 2 Rh, and corners with 6 Ta and 10 Rh (Rh–P–Rh 97 to 141°).", "Another structure of this formula, one from the Materials Project in space group Pnma, lies 14 meV per atom below the crystal. That structure has a formation energy of −0.858 eV per atom and 14.1 Å³ per atom, and is listed with 12 atoms in its primitive cell. On its own mesh of k-points, that structure's gap is zero in r²SCAN. The Materials Project or the COD lists a sample in that space group.", "No lower state came from starting with parallel or opposed spins."]}, "run_times": {"relaxation_and_ground_state": ["The learned potential PET-MAD, first guess at the structure, which DFT may not use (9 atoms): 11 s on 4 vCPUs (AMD EPYC).", "r²SCAN single point, 9 runs: from 10 s (9 atoms, 360 k-points, light settings) to 46 s (18 atoms, 180 k-points, spin-polarised, light settings) on 4 vCPUs (Intel Xeon), summing to 3.2 min.", "r²SCAN single point, 3 runs (18 atoms, spin-polarised, light settings): from 26 s (162 k-points) to 31 s (180 k-points) on 16 vCPUs (Intel Xeon), summing to 87 s.", "r²SCAN relaxation (9 atoms, 360 k-points, 6 steps): 29 s on 4 vCPUs (Intel Xeon).", "r²SCAN relaxation (9 atoms, 832 k-points, 4 steps): 13 s on 16 vCPUs (Intel Xeon).", "r²SCAN single point with band energies (9 atoms, 539 k-points, bands at 168 k-points): 14 s on 16 vCPUs (Intel Xeon).", "r²SCAN single point with density of states (9 atoms, 200 k-points, 1,600-point k-mesh for the density of states): 19 s on 4 vCPUs (Intel Xeon).", "r²SCAN+SOC single point with density of states (9 atoms, 200 k-points, 1,600-point k-mesh for the density of states): 21 s on 16 vCPUs (Intel Xeon).", "Together these used 53 vCPU-minutes."]}}